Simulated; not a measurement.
{"formula": "VCoNiIr", "space_group": "Pmmm", "property": "optical response and colour of a metal", "method": {"name": "r²SCAN", "program": "dft", "known_error": "In our tests on 21 metals, its reflectance near 633 nm missed the measured one by 4 percentage points in the median, but by 19 to 28 in copper, TiN and AuAl₂, and in an earlier test by 38 in VN."}, "notes": ["The spectrum is that of independent particles, without local fields or spin–orbit coupling. The free electrons' damping isn't calculated, but taken as 0.1 eV. The transitions between bands are smeared by 0.1 eV, and their lifetimes, which would smooth peaks and dips, are left out.", "A reflectance is a flat surface's at normal incidence, and the colour is that of its mirror reflection in daylight. They and ε are means over polarisations. The film is free-standing and has that mean ε, and the sunlight is AM1.5G. The sphere is far smaller than the wavelength, and a value for a range is a mean over photon energy.", "These are the figures of the magnetic order that is given, and can change much with that order. The plasma energy and colour can be far off if the moments are false.", "The lowest plasmon is taken as the first energy at which ε₁ rises through zero with an ε₂ under 2, or under 5 if that zero is sharp. The strongest peak of energy loss can lie far higher. Over 8 eV ε₁ often grazes zero, so the plasmon can be many eV wide, and another zero could have counted. Its energy hasn't been tested against measurement.", "The remaining notes are on the crystal's structure and ground state.", "r²SCAN puts the magnetic metals Cr, Fe and Co too low in energy beside many of their compounds, so one that has been made can seem unstable, most of all where that element is among its competing phases.", "r²SCAN can give a metal moments that are too large, or that the real one lacks, and can choose the wrong order."], "values": {"unscreened_plasma_energy_of_free_electrons_eV": 4.32, "least_unscreened_plasma_energy_over_polarisations_eV": 4.22, "polarisation_of_plasmon_and_onset": "none, as they are those of the mean ε", "lowest_plasmon_eV": 23.95, "interband_onset_eV": null, "reflectance_percent": {"450 nm": 69, "550 nm": 69, "633 nm": 68, "650 nm": 68}, "permittivity_at_633_nm": {"ε1": -1.6, "ε2": 52}, "interband_ε2": {"0.5 eV": 46, "0.75 eV": 49, "1 eV": 53, "1.25 eV": 53, "1.5 eV": 62, "2 eV": 51, "3 eV": 25, "5 eV": 6.9}, "plasmonic_quality_−ε1/ε2_at_633_nm": 0.03, "colour_CIELAB": {"L*": 86, "a*": 0, "b*": 0, "C*": 0}, "sunlight_absorbed_by_an_opaque_piece_percent": 33, "daylight_through_a_10_nm_film_percent": 8, "width_of_hyperbolic_range_eV": 0.0, "absorption_of_a_small_sphere_in_water_um2_per_um3": {"400 to 700 nm": 6.9, "700 to 1350 nm": 2.2}, "mean_interband_ε2_from_800_to_2500_nm": 53}, "structure": {"cell": {"a": 3.599, "b": 3.636, "c": 3.678}, "sites": [["V", "1a", 0, 0, 0], ["Co", "1d", 0.5, 0, 0.5], ["Ni", "1g", 0, 0.5, 0.5], ["Ir", "1f", 0.5, 0.5, 0]], "relaxed_in": "r²SCAN", "starting_structure": "a calculated one from the Alexandria database"}, "ground_state": {"method": "r²SCAN", "program": "dft", "energy_above_hull_meV_per_atom": 21, "magnetic_order": "ferrimagnetic"}, "notes_on_the_results": {"notes": ["The free electrons' plasma energy is 4.32 eV (4.2 along a, 4.3 along b and 4.5 along c). The mean ε₁ first rises through zero at 0.53 eV, but with an ε₂ of 59 that is too damped to count as a plasmon. The lowest zero that is sharp, or has little loss, is the plasmon at 23.95 eV.", "Up to 8 eV, the mean ε₂ of the transitions between bands has a local peak of 62 at 1.5 eV. It is already over 1 at 0.3 eV, the lowest energy that is looked at, so no onset is given. A clear window, in which it stays under 1 just above the plasmon, is looked for only where the plasmon lies under 5 eV.", "At 633 nm, by axis, ε is −1.6 + 55i along a, 0.14 + 56i along b and −3.5 + 45i along c.", "The absorption of a small sphere of it in water has no strong, clear peak between 0.5 and 5 eV, but rises to 67 μm² per μm³ by 5 eV. The sphere's plasmon needs ε₁ near −3.5 and a small ε₂.", "From 1.67 eV to 1.96 eV, ε₁ is negative for one polarisation and positive for another, and that is the widest of several such stretches. But to count as hyperbolic it has to be larger in size than ε₂ in both, and no such range is 0.05 eV wide. Within that stretch it comes nearest at 1.80 eV, where ε is 4.1 + 60i along a, 6.7 + 56i along b and −3.7 + 48i along c."]}, "run_times": {"this_property": ["r²SCAN single point with independent-particle optics (4 atoms, 4,394 k-points, 72 bands, k·p interpolation between the k-points, spin-polarised): 63 s on 16 vCPUs (AMD EPYC)."]}}